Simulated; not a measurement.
{"formula": "KGa(SO4)2", "space_group": "C2/m", "property": "band gap", "method": {"name": "HSE06, without phonons or spin–orbit coupling, but for the values that name the coupling", "program": "dft"}, "notes": ["Coordinates of k are in the reciprocal axes of the conventional cell."], "values": {"band_gap_eV": 6.78, "gap_type": "indirect", "valence_top_at": "zone-boundary point k = (1, 0, 0)", "conduction_bottom_at": "Γ", "least_direct_gap_eV": 6.89, "least_direct_gap_at": "Γ", "band_gap_with_spin_orbit_eV": 6.79}, "structure": {"cell": {"a": 8.009, "b": 5.112, "c": 7.853, "beta": 95.68}, "sites": [["K", "2a", 0, 0, 0], ["Ga", "2c", 0, 0, 0.5], ["S", "4i", 0.3736, 0, 0.6976], ["O", "4i", 0.2406, 0, 0.5533], ["O", "4i", 0.3136, 0, 0.8652], ["O", "8j", 0.0189, 0.264, 0.3199]], "relaxed_in": "r²SCAN", "starting_structure": "a calculated one, made by putting other elements into a structure from the Materials Project or the Crystallography Open Database and relaxing it with the learned potential PET-OMat"}, "ground_state": {"method": "r²SCAN", "program": "dft", "energy_above_hull_meV_per_atom": 0, "band_gap_eV": 5.52, "magnetic_order": "none"}, "notes_on_the_results": {"notes": ["The gap with spin–orbit coupling is HSE06's, plus the 0.01 eV that the coupling adds to the gap in r²SCAN on this structure."], "on_the_method": {"known_error": "In our tests on 19 crystals other than halides to which it gave over 6 eV, HSE06 missed the measured gap, mostly an edge of absorption, by 0.65 eV on average, and was usually too narrow."}}, "run_times": {"this_property": ["HSE06 single point with band energies (12 atoms, 36 k-points, bands at 4 k-points): 12 s on 16 vCPUs (AMD EPYC).", "r²SCAN+SOC single point with band energies (12 atoms, 64 k-points, with a search for the band edges over many further k-points): 10 s on 16 vCPUs (AMD EPYC).", "Together these used 5.9 vCPU-minutes.", "Of these, the runs added for a study of the band edges with spin–orbit coupling (methods run: r²SCAN+SOC) used 2.7 vCPU-minutes.", "A calculation may also rest on runs that weren't added for it."]}}